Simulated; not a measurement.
{"formula": "Ge4SeS3", "space_group": "P-1", "property": "a dopant's or impurity's charge states, levels and formation energy", "of": {"defect": "K on Ge's site", "site": ["Ge", "2i", 0.3783, 0.2491, 0.8775]}, "series": ["Guests on Ge's site in Ge4SeS3 (P-1)", "K on Ge's site in different crystals"], "results": {"r²SCAN+rVV10": {"method": {"name": "r²SCAN+rVV10 supercell at one k-point, searched from several starting structures in PBEsol, corrected for its size, and set against HSE06's band edges, with the energies of the states that are stable or nearly so from a larger supercell of 144 atoms at four k-points", "program": "VASP 6.6.1 for the supercells and the alignment of the band edges, and our DFT code for the host's permittivities, gap in HSE06 and competing phases, with our own scripts for the search, the relaxations and the size correction", "known_error": "As it's run here, 23 levels of single acceptors were 0.20 eV from measured ones on average, or 48% of their mean depth, and mostly too deep. It gave no value for 1 more, which may be the harder ones. The tests of the method as it's run here weren't blind: the calculation, and our rules for which values count, were refined after results on those cases had been seen, though nothing was fitted to them. With earlier builds and no larger supercell, a blind test missed our pass mark on 15 acceptors, whose depths were 0.20 eV from measured ones on average (75% of the mean depth), and mostly too large. Formation energies were checked only for 8 interstitial 3d metals in Si, and were 0.43 eV (16%) from measured ones on average, and mostly too low.", "formation_energies": "They are VASP's, all raised by 0.01 eV, which is our DFT code's difference from it on single points at a charge of −1, each with its own elements. That is because VASP's PAW files here are lighter."}, "values": {"host_band_gap_in_HSE06_eV": 1.62, "stable_charges": [0, -1], "transition_levels": [{"charges": "0/-1", "rests_on": "a hydrogen-like model with r²SCAN's band mass", "above_valence_band_eV": 0.04, "below_conduction_band_eV": 1.57, "kind": "shallow acceptor"}], "formation_energy_with_fermi_level_at_valence_band_top_eV": {"0": -1.3, "-1": -1.25}, "formation_energy_with_fermi_level_in_mid_gap_eV": -2.06, "growth_for_these_energies": {"chemical_potentials_from_elements_at_0_K_eV": {"K": 0.0, "Ge": 0.0}}}, "bader_charges": {"method": "Bader's partition of r²SCAN+rVV10's density in our DFT code, on VASP's structures and spins, in units of e. They are usually much smaller than formal charges.", "by_the_cell's_charge": {"−1": {"guest": 0.77, "atom_that_it_replaces": 0.86, "nearest_neighbours": [{"element": "Ge", "count": 2, "mean_charge": 0.79, "in_the_perfect_crystal": 0.83}, {"element": "S", "count": 7, "mean_charge": -0.91, "in_the_perfect_crystal": -0.86}]}}}, "second_code": {"method": "Our DFT code repeated the stable states in r²SCAN+rVV10 as single points on VASP's structures and spins, with its own PAW files and its own energies of the elements. It then searched each for a lower electronic state, with the spin free and the atoms held. The structures, the band edges, any change in a larger supercell and any hydrogen-like estimate are taken from the first calculation, so those aren't checked.", "formation_energy_from_the_elements_in_mid_gap": {"VASP_eV": -2.07, "dft_eV": -2.06, "difference_as_percent": 0.6}, "search_by_charge": {"−1": "It found no state more than 0.05 eV lower."}}}, "HSE06": {"method": {"name": "HSE06 supercell at one k-point, with the atoms relaxed from where r²SCAN+rVV10 left them after a search in PBEsol, and corrected for its size, with r²SCAN+rVV10's changes of energy in a larger supercell of 144 atoms at four k-points", "program": "Our DFT code, after the semilocal runs in VASP 6.6.1, with our own scripts for the search, the relaxations and the size correction", "known_error": "As it's run here, 22 levels of single acceptors were 0.12 eV from measured ones on average, or 29% of their mean depth. It gave no value for 2 more, which may be the harder ones. The tests of the method as it's run here weren't blind: the calculation, and our rules for which values count, were refined after results on those cases had been seen, though nothing was fitted to them."}, "values": {"host_band_gap_eV": 1.64, "stable_charges": [0, -1], "transition_levels": [{"charges": "0/-1", "rests_on": "a hydrogen-like model with r²SCAN's band mass", "above_valence_band_eV": 0.04, "below_conduction_band_eV": 1.59, "kind": "shallow acceptor"}]}}, "DD-RSH-CAM": {"method": {"name": "DD-RSH-CAM supercell at one k-point, with the atoms relaxed from where r²SCAN+rVV10 left them after a search in PBEsol, and corrected for its size, with r²SCAN+rVV10's changes of energy in a larger supercell of 144 atoms at four k-points", "program": "Our DFT code, after the semilocal runs in VASP 6.6.1, with our own scripts for the search, the relaxations and the size correction", "known_error": "As it's run here, 20 levels of single acceptors were 0.53 eV from measured ones on average, or 122% of their mean depth, and mostly too deep. We count that as a miss. It gave no value for 4 more, which may be the harder ones. The tests of the method as it's run here weren't blind: the calculation, and our rules for which values count, were refined after results on those cases had been seen, though nothing was fitted to them."}, "values": {"host_band_gap_eV": 1.57, "stable_charges": [0, -1], "transition_levels": [{"charges": "0/-1", "rests_on": "a hydrogen-like model with r²SCAN's band mass", "above_valence_band_eV": 0.04, "below_conduction_band_eV": 1.53, "kind": "shallow acceptor"}]}}}, "agreement": "The functionals r²SCAN+rVV10, HSE06 and DD-RSH-CAM agree that this defect can turn negative (an acceptor level), and that it is stable at a charge of 0 and −1. A level counts here however deep it is, and needn't dope the crystal. The one level that can be compared is (0/−1): r²SCAN+rVV10, HSE06 and DD-RSH-CAM make it shallow by the same hydrogen-like model, and differ by 1% of the gap. These results aren't independent: the hybrids start from r²SCAN+rVV10's structures and spins, or from each other's, and try no other charge, and r²SCAN+rVV10 takes HSE06's band edges.", "formation_energy_from_the_elements_in_mid_gap": {"about": "The guest comes from its element at 0 K, and any atom that it replaces returns to its own, so no compound limits their chemical potentials. The Fermi level is in the middle of HSE06's gap, and each method has its own lowest charge there. The elements have r²SCAN's structures and magnetic orders in each method, but for weak moments and moves worth under 0.05 eV, and any change that r²SCAN found in a larger supercell is added in each. Unless it's noted otherwise, the r²SCAN and rev-vdW-DF2 values are VASP's, shifted by our DFT code's difference from it on single points in r²SCAN. The HSE06 value comes from the same code and supercells as its levels, with no dispersion forces. The rev-vdW-DF2 value comes from single points in VASP on r²SCAN's structures and spins, at each charge within 0.5 eV of the lowest in r²SCAN. HSE06's and rev-vdW-DF2's formation energies haven't been checked against measurements.", "r²SCAN+rVV10": {"program": "VASP, shifted towards our DFT code", "charge": -1, "energy_eV": -2.06}, "HSE06": {"program": "our DFT code", "charge": -1, "energy_eV": -1.76, "by_charge_with_fermi_level_at_valence_band_top_eV": {"−1": -0.94}}, "rev-vdW-DF2": {"program": "VASP, shifted towards our DFT code", "charge": -1, "energy_eV": -1.55}, "agreement": {"on_the_sign": "they agree", "spread_eV": 0.51, "spread_as_percent_of_the_mean_size": 28}}, "explaining_quantities": {"about": "These are for the first supercell, and the charges that came out stable, except those whose energy is only an estimate. Each functional relaxes from the last one's structure, and stops once it's predicted to gain under 8 meV more (16 in r²SCAN, after its first step), so distances may be a few hundredths of an Å off its own minimum, or still the last one's. One k-point can split bonds that should be equal, by as much as 6% for a soft centre in a narrow gap, and so a splitting of that size doesn't show a real distortion. A guest's move off its site may be false too. Orbitals are Kohn–Sham ones at the supercell's one k-point, which misses the band edges, and count from that functional's own valence-band top with no correction for the cell's charge, so they aren't transition levels. The nearest atoms needn't all be bonded.", "host_band_edges_on_r²SCAN+rVV10's_structure_with_the_mean_potentials_aligned": {"r²SCAN+rVV10": {"valence_band_top_eV": 0.0, "conduction_band_bottom_eV": 1.24}, "HSE06": {"valence_band_top_eV": -0.19, "conduction_band_bottom_eV": 1.43}}, "host_static_permittivity_in_r²SCAN_principal_values": [16.8, 17.2, 20.9], "r²SCAN+rVV10": {"moments_and_shares": "within VASP's atomic spheres", "nearest_atoms_of_the_replaced_atom_Å": {"S": [2.44, 2.44, 2.45]}, "by_charge": {"-1": {"nearest_atoms_Å": {"S": [2.98, 3.02, 3.02, 3.13, 3.14, 3.29, 3.54], "Ge": [3.14, 3.15, 3.69]}, "guest_off_its_site_Å": 0.49, "largest_move_of_a_host_atom_Å": 0.3, "the_cell's_moment_μB": 0, "highest_filled_orbital": {"eV": -0.19, "percent_on_the_guest": 0}, "lowest_empty_orbital": {"eV": 1.38, "percent_on_the_guest": 0}}}}, "HSE06": {"moments_and_shares": "Hirshfeld's and Voronoi's, in our DFT code", "nearest_atoms_of_the_replaced_atom_Å": {"S": [2.43, 2.44, 2.44]}, "by_charge": {"-1": {"nearest_atoms_Å": {"S": [2.97, 3.01, 3.01, 3.16, 3.16, 3.31, 3.59], "Ge": [3.19, 3.21, 3.69]}, "guest_off_its_site_Å": 0.46, "largest_move_of_a_host_atom_Å": 0.32, "the_cell's_moment_μB": 0, "highest_filled_orbital": {"eV": -0.2, "percent_on_the_guest": 0}, "lowest_empty_orbital": {"eV": 1.77, "percent_on_the_guest": 0}}}}, "DD-RSH-CAM": {"moments_and_shares": "Hirshfeld's and Voronoi's, in our DFT code", "nearest_atoms_of_the_replaced_atom_Å": {"S": [2.44, 2.44, 2.45]}, "by_charge": {"-1": {"nearest_atoms_Å": {"S": [2.97, 3.01, 3.01, 3.16, 3.16, 3.31, 3.6], "Ge": [3.2, 3.21, 3.69]}, "guest_off_its_site_Å": 0.45, "largest_move_of_a_host_atom_Å": 0.32, "the_cell's_moment_μB": 0, "highest_filled_orbital": {"eV": -0.19, "percent_on_the_guest": 0}, "lowest_empty_orbital": {"eV": 1.72, "percent_on_the_guest": 0}}}}}, "structure": {"host": {"relaxed_in": "r²SCAN+rVV10", "relaxed_by": "our DFT code", "cell": {"a": 5.773, "b": 5.773, "c": 11.269, "alpha": 101.96, "beta": 101.63, "gamma": 101.46}, "sites": [["Ge", "2i", 0.1141, 0.2519, 0.1172], ["Ge", "2i", 0.2436, 0.6238, 0.6297], ["Ge", "2i", 0.2426, 0.8629, 0.371], ["Ge", "2i", 0.3783, 0.2491, 0.8775], ["Se", "2i", 0.299, 0.2985, 0.3499], ["S", "2i", 0.1939, 0.2135, 0.657], ["S", "2i", 0.2077, 0.6946, 0.1495], ["S", "2i", 0.2966, 0.8087, 0.8512]], "starting_structure": "an ordered model of a disordered alloy, made by putting other elements into a structure from the Materials Project or the Crystallography Open Database and relaxing it with the learned potential PET-OMat"}, "defect_in_r²SCAN+rVV10": {"supercell_vectors_Å": [[2.353, -11.303, 0.0], [-11.546, -0.059, -0.001], [-3.515, 2.827, -10.665]], "the_16_nearest_atoms_from_the_guest_by_charge_Å": {"-1": [["S", -0.25, 0.18, -2.96], ["S", 2.96, 0.17, -0.55], ["S", 0.49, -2.94, -0.54], ["S", -0.77, 2.95, -0.69], ["S", -3.05, 0.14, -0.73], ["Ge", -1.83, -0.98, 2.35], ["Ge", 0.59, 1.93, 2.42], ["S", 1.59, -1.35, 2.54], ["S", -1.84, 1.47, 2.65], ["Ge", -1.84, -3.18, -0.25], ["Ge", 2.74, 2.5, -0.25], ["Ge", -0.36, 2.53, -3.09], ["Ge", -3.11, 2.54, -0.34], ["Ge", -2.57, -0.22, -3.13], ["Ge", 3.19, -0.13, -2.88], ["Ge", 0.79, -3.1, -2.87]]}}}, "notes": {"on all the methods": ["Charges from +1 to −1 were calculated, in a supercell of 64 atoms whose images lie 11.5 Å apart. There, at one mean-value k-point, away from Γ, VASP relaxed 40 defect structures with PBEsol, and then, with r²SCAN+rVV10, the best at each charge that the defect held. A relaxation stops, often at its first step in the second functional, once it is predicted to gain under 4 meV more in the first or 8 meV in the second (16 after its first step), and that gain is counted. One that runs out of steps may have up to 50 meV left. The size correction (after Kumagai and Oba) uses a static permittivity of 17 to 21 by axis. Of the structures in PBEsol, 4 began from random distortions on the reported site, at a charge of −1. Where PBEsol left other forms near the best there, the lowest few were relaxed in r²SCAN+rVV10 too. That stage found no clearly lower state that is counted. Each of three sites of Ge had its own search through the charges. The numbers here are for the site Ge4, on which the defect costs least in r²SCAN+rVV10, to within 0.05 eV, at a charge of −1. Of the four sites that Ge has, only three were calculated.", "The levels on the other sites are only for information, and are from r²SCAN+rVV10's energies in the first supercell, counted from HSE06's valence-band top. On Ge3 it costs 0.05 eV more in mid-gap, and has (0/−1) shallow, about 0.043 eV from the valence-band top by a hydrogen-like model. On Ge1 it costs 0.11 eV more in mid-gap, and has (0/−1) shallow, about 0.043 eV from the valence-band top by a hydrogen-like model.", "Only the nearest neighbours are listed, so longer bonds may be left out.", "An element's sites are numbered in the order in which the structure lists them.", "Every value leaves out spin–orbit coupling, which in r²SCAN+rVV10 hardly changes the host's gap.", "The host was relaxed with its symmetry kept. On a coarser k-mesh that both codes took, VASP's gap with the supercell's PAW files differs from our DFT code's in HSE06 by +0.005 eV (+0.3%), and in DD-RSH-CAM by +0.045 eV (+2.9%). The conduction-band bottom is set by our DFT code's gap, so depths below it from VASP's cells would change by as much against VASP's own.", "DD-RSH-CAM's share of exact exchange comes from the electronic permittivity in r²SCAN, and wasn't made self-consistent. Fitted to the screening in the random-phase approximation on r²SCAN's bands, its inverse range is 1.26 Å⁻¹.", "The search can still miss a lower structure. In 91 settled defects of a random sample, twelve further random starting structures at each charge that they held lowered the least energy at some Fermi level by over 0.1 eV in 11, in r²SCAN's first supercell. The median of those falls was 0.4 eV (17% of the gap), and the largest 1.9 eV. Counting unstable charges too, 27 of 424 states fell by over 0.1 eV. This record's values include no such further random structures.", "To scale any error here, 0.1 eV is 6.2% of this crystal's gap in HSE06. The tests and other runs of ours that the methods' notes cite mostly used earlier builds of the programs."], "on r²SCAN+rVV10": ["Aligned by the mean electrostatic potential, HSE06's valence-band top lies 0.19 eV below r²SCAN+rVV10's, and its conduction-band bottom 0.19 eV above r²SCAN+rVV10's, whose gap is 1.24 eV with the supercell's settings. Unless it is said below, a deep level stays put while those edges move, so its depth changes by that edge's shift.", "With r²SCAN+rVV10, VASP also relaxed the states that are stable or nearly so in a larger supercell, of 144 atoms whose images lie 15.3 Å apart, and corrected them likewise. That changed their energies by −0.02 eV at −1. In that cell they and the perfect crystal were last relaxed with four k-points in place of one, which by itself changed their energies by up to 0.02 eV. The results include those changes, while the structures are the first cell's. Any other charge takes the change of the nearest one that was repeated. Counting from the valence-band top, the first cell alone gave (0/−1) shallow, about 0.043 eV from the valence-band top by a hydrogen-like model.", "The level (0/−1) is shallow: no deeper state of its hole was found by a search that began in PBEsol, and a hydrogen-like model with a calculated band mass of 1.1 free-electron masses binds it by roughly 0.043 eV.", "At a charge of −1, it has 7 S at 2.98 to 3.54 Å and 2 Ge at 3.15 Å, where Ge had 4 S at 2.44 to 3.37 Å, and lies 0.5 Å off the site.", "With the Fermi level at the valence-band top, the formation energy is −0.12 eV at a charge of +1. By these runs that charge is never stable, and in a larger cell the defect may not keep it.", "The formation energies count from the elements at 0 K, and not from a real growth, since a compound that limits that is held out so that predictions can be checked on it. So they don't tell how readily the defect forms, and may be below zero."], "on HSE06": ["Our DFT code then relaxed the perfect cell and three of the defect's structures in HSE06, on the same lattice but without dispersion forces. The perfect cell's atoms moved by up to 0.02 Å, which gained 0.02 eV, and the defect's structures were given the same moves beforehand. The valence-band top and the gap of 1.64 eV are HSE06's by our DFT code for the crystal's own cell, whose atoms were relaxed likewise, but on a k-mesh and with its symmetry kept. That widened the gap by 0.02 eV.", "At each structure's end our DFT code searched for a lower electronic state, with the net spin free. The atoms were held in that search, so it can miss a state that is lower only once they have moved. For the states that count it found none more than 0.03 eV lower.", "With r²SCAN+rVV10, VASP also relaxed the states that are stable or nearly so in a larger supercell, of 144 atoms whose images lie 15.3 Å apart, and corrected them likewise. That changed their energies by −0.02 eV at −1. In that cell they and the perfect crystal were last relaxed with four k-points in place of one, which by itself changed their energies by up to 0.02 eV. HSE06 wasn't run in that cell, and its energies at those charges are given the same changes. Any other charge takes the change of the nearest one that was repeated.", "As the Fermi level rises through the gap, the defect's charge goes from 0 to −1. (0/−1) is shallow: no deeper state of its hole was found, and a hydrogen-like model with a calculated band mass of 1.1 free-electron masses binds it by roughly 0.043 eV. No positive state was found to be stable in the gap (though the crossing (+1/−1) lies only 0.45 eV inside the valence band).", "Counting from the valence-band top, the study from r²SCAN+rVV10's energies, in HSE06's gap of 1.62 eV on r²SCAN's structure, has (0/−1) shallow, about 0.043 eV from the valence-band top by a hydrogen-like model.", "At a charge of −1, it has 7 S at 2.97 to 3.59 Å and 2 Ge at 3.20 Å, where Ge had 4 S at 2.43 to 3.37 Å and 2 Ge at 3.37 to 3.40 Å, and lies 0.5 Å off the site.", "In HSE06 some of the charge is in a band at a charge of 0, so that state is left out.", "The defect's own relaxation in HSE06 gained 0.02 eV at +1 and 0.02 eV at −1.", "These further numbers aren't settled. A state at a charge of 0 isn't counted, since some of the charge is in a band. If it is counted, then by HSE06's own states, at +1, 0 and −1, (0/−1) lies 0.01 eV above the valence-band top. The energy of so spread a hole depends on the cell. At its one k-point, the perfect crystal's highest filled level lies 0.21 eV below the valence-band top, and the hole gains up to 0.09 eV by exchange with itself.", "A shallow level's depth isn't the hybrid's own, since the model takes the mass and permittivity that the study in r²SCAN used."], "on DD-RSH-CAM": ["Our DFT code then relaxed the perfect cell and three of the defect's structures in DD-RSH-CAM, on the same lattice but without dispersion forces. The perfect cell's atoms moved by up to 0.01 Å, which gained 0.01 eV, and the defect's structures were given the same moves beforehand. The valence-band top and the gap of 1.57 eV are DD-RSH-CAM's by our DFT code for the crystal's own cell, whose atoms were relaxed likewise, but on a k-mesh and with its symmetry kept. That widened the gap by 0.01 eV. DD-RSH-CAM's share of exact exchange falls from 100% at short range to 9% at long range, which is the inverse of the crystal's electronic permittivity, and is half way between at 0.4 Å.", "At each structure's end our DFT code searched for a lower electronic state, with the net spin free. The atoms were held in that search, so it can miss a state that is lower only once they have moved. For the states that count it found none more than 0.03 eV lower.", "With r²SCAN+rVV10, VASP also relaxed the states that are stable or nearly so in a larger supercell, of 144 atoms whose images lie 15.3 Å apart, and corrected them likewise. That changed their energies by −0.02 eV at −1. In that cell they and the perfect crystal were last relaxed with four k-points in place of one, which by itself changed their energies by up to 0.02 eV. DD-RSH-CAM wasn't run in that cell, and its energies at those charges are given the same changes. Any other charge takes the change of the nearest one that was repeated.", "As the Fermi level rises through the gap, the defect's charge goes from 0 to −1. (0/−1) is shallow: no deeper state of its hole was found, and a hydrogen-like model with a calculated band mass of 1.1 free-electron masses binds it by roughly 0.043 eV. No positive state was found to be stable in the gap (though the crossing (+1/−1) lies only 0.45 eV inside the valence band).", "Counting from the valence-band top, the study from r²SCAN+rVV10's energies, in HSE06's gap of 1.6 eV, has (0/−1) shallow, about 0.043 eV from the valence-band top by a hydrogen-like model.", "At a charge of −1, it has 7 S at 2.97 to 3.60 Å and 2 Ge at 3.21 Å, where Ge had 4 S at 2.43 to 3.37 Å and 2 Ge at 3.36 to 3.39 Å, and lies 0.4 Å off the site.", "In DD-RSH-CAM some of the charge is in a band at a charge of 0, so that state is left out.", "The defect's own relaxation in DD-RSH-CAM gained 0.02 eV at +1 and 0.02 eV at −1.", "These further numbers aren't settled. A state at a charge of 0 isn't counted, since some of the charge is in a band. If it is counted, then by DD-RSH-CAM's own states, at +1, 0 and −1, (0/−1) lies 0.07 eV above the valence-band top. The energy of so spread a hole depends on the cell. At its one k-point, the perfect crystal's highest filled level lies 0.20 eV below the valence-band top, and the hole gains up to 0.15 eV by exchange with itself.", "A shallow level's depth isn't the hybrid's own, since the model takes the mass and permittivity that the study in r²SCAN used."]}, "run_times": ["HSE06 single point, with a search for lower states, in our DFT code (64 atoms): 176 s on 8 vCPUs (AMD EPYC).", "HSE06 relaxation, with a search for lower states, in our DFT code, 4 runs (64 atoms): 109 to 389 s each on 8 vCPUs (AMD EPYC).", "HSE06 band edges of the host in our DFT code, 2 runs (16 atoms): 18 to 26 s each on 16 vCPUs (AMD EPYC).", "HSE06 relaxation of the host's own cell in our DFT code (16 atoms): 64 s on 8 vCPUs (Intel Xeon).", "DD-RSH-CAM single point, with a search for lower states, in our DFT code (64 atoms): 337 s on 8 vCPUs (AMD EPYC).", "DD-RSH-CAM relaxation, with a search for lower states, in our DFT code, 4 runs (64 atoms): 144 to 451 s each on 8 vCPUs (AMD EPYC).", "DD-RSH-CAM band edges of the host in our DFT code, 2 runs (16 atoms): 22 to 32 s each on 16 vCPUs (AMD EPYC).", "DD-RSH-CAM relaxation of the host's own cell in our DFT code (16 atoms): 215 s on 8 vCPUs (Intel Xeon).", "HSE06 single point of a reference in our DFT code, 2 runs (1 to 2 atoms): 9 to 16 s each on 8 vCPUs (AMD EPYC).", "r²SCAN+rVV10 single point, with a search for lower states, in our DFT code, 2 runs (64 atoms): 42 to 96 s each on 8 vCPUs (AMD EPYC).", "r²SCAN+rVV10 single point of a reference in our DFT code, 2 runs (1 to 2 atoms): 3 to 5 s each on 8 vCPUs (AMD EPYC)."]}